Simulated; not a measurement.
{"formula": "SrCm2O4", "space_group": "Cmcm", "property": "refractive index and optical absorption", "method": {"name": "r²SCAN by independent particles, moved to HSE06's gap, without excitons, local fields, phonons or spin–orbit coupling", "program": "dft", "known_error": "We have no test on magnets, and in our tests on 54 other crystals with direct gaps over 1.2 eV, it missed the refractive index measured below the gap by 3% on average."}, "notes": ["In a magnet one shift for all transitions is crude, and those within an ion's own shell, which colour many such crystals, are missing. If p, d or f levels of Cm form a band edge, spin–orbit coupling mixes them, which can brighten a weak or forbidden transition, though not one that parity forbids, and can shrink the spread between polarisations. r²SCAN misplaces the f levels of Cm, so the transitions from or to them are unreliable.", "Spin–orbit coupling, which is left out, narrows the band gap by an estimated 0.53 eV, and may move the onsets by as much. A solar cell's efficiency could be far from this one.", "The onsets share the error of HSE06's gap. We have no test on such magnets, and in our tests on four magnetic dioxides of actinides HSE06 missed the measured gap by 0.3 eV on average.", "Coordinates of k are in the reciprocal axes of the conventional cell.", "The remaining notes are on the crystal's structure and ground state.", "Nearly all the compounds of Cm from which the hull is built are copies of like elements' compounds, so a missing competing phase is likelier than usual.", "The gap in r²SCAN is typically 20 to 30% too narrow, by our tests.", "With spin–orbit coupling a gap in r²SCAN is usually too narrow, so it needn't be nearer the real one than the gap without.", "r²SCAN can choose the wrong magnetic order, or give one to a crystal that really has none."], "caution": "The crystal's structure or ground state is in some doubt; see the notes after the results.", "structure": {"cell": {"a": 3.455, "b": 11.516, "c": 11.367}, "sites": [["Sr", "4c", 0, 0.1141, 0.25], ["Cm", "8f", 0, 0.3681, 0.0745], ["O", "4a", 0, 0, 0], ["O", "4c", 0, 0.463, 0.25], ["O", "8f", 0, 0.266, 0.6117]], "relaxed_in": "r²SCAN", "starting_structure": "a guess, made by putting other elements into another crystal's structure, with its cell estimated from like compounds, by learned potentials and a fit to DFT's volumes"}, "values": {"refractive_index_at_long_wavelengths": 2.06, "electronic_permittivity": 4.24, "refractive_index_at_589_nm": 2.11, "refractive_index_at_589_nm_by_polarisation": {"along a": 2.17, "along b": 2.12, "along c": 2.05}, "birefringence_at_long_wavelengths": 0.095, "birefringence_at_589_nm": 0.116, "abbe_number": 26, "onset_of_direct_absorption_at_1_per_μm_eV": 3.8, "onset_above_band_gap_eV": 0.11, "onset_of_direct_absorption_at_10_per_μm_eV": 4.21, "direct_absorption_at_589_nm_per_μm": 0, "efficiency_of_an_ideal_solar_cell_0.5_μm_thick_by_direct_absorption_percent": 0.3}, "ground_state": {"method": "r²SCAN", "program": "dft", "energy_above_hull_meV_per_atom": 41, "magnetic_order": "antiferromagnetic"}, "notes_on_the_results": {"notes": ["Every transition is moved up by 1.24 eV, which makes the least direct gap 3.70 eV, as in HSE06. That is also its band gap, to within 0.02 eV.", "The transition across r²SCAN's least direct gap, at the zone-boundary point k = (0, 1, 0), is weak: its Kane energy 2|p|²/m is 0.02 eV, as a mean over polarisations (0.00 along a, 0.00 along b and 0.06 along c). No transition at that point up to 3.0 eV higher has a mean Kane energy of 1 eV.", "Some polarisation reaches 1 per μm at 3.78 eV, and at 4.02 eV all of them do, a spread of 0.24 eV. By axis, it is first reached at 3.78 eV along a, 3.80 eV along b and 4.02 eV along c.", "Up to 11 eV, the mean ε₂, smoothed by 0.1 eV, has peaks of 1.4 at 4.5 eV, 3.2 at 5.8 eV and 4.3 at 9.0 eV.", "The remaining notes are on the crystal's structure and ground state.", "Another structure of this formula, one built by analogy with a form of SrNd₂O₄, in space group Pnma, lies 31 meV per atom below the crystal.", "In rougher runs, whose k-points may differ, another magnetic order lies only 2.9 meV per Cm above the one that is given, and has a gap in r²SCAN that is about 0.3 eV narrower."]}, "run_times": {"this_property": ["HSE06 single point with band energies (14 atoms, 48 k-points, bands at 2 k-points, spin-polarised): 4.3 min on 16 vCPUs (Intel Xeon).", "r²SCAN single point with independent-particle optics, 2 runs (14 atoms, 192 k-points, spin-polarised): 64 s (1 k-point for the optics, 80 empty bands) and 12 min (105 empty bands, k·p interpolation between the k-points) on 16 vCPUs (Intel Xeon).", "Together these used 4.6 vCPU-hours."]}}